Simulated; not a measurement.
{"formula": "Nb2FeCoIr2Zn2", "space_group": "P-4m2", "property": "Bader charges", "method": {"name": "r²SCAN, with Bader's analysis of the density", "program": "our DFT code", "known_error": "In our tests on over 100 crystals, our DFT code's and VASP's mean charges of an element differed by 0.01 e in the median, and by about 0.3 e at most, in perchlorates, where our DFT code's match a calculation with all the electrons."}, "notes": ["A Bader charge is not an oxidation state: in a salt it's usually smaller, and in an alloy it also counts how the atoms share the space.", "Our own script averages the atoms' charges, and gives any maximum of the density on a bond between two like atoms of a non-metal or metalloid to those atoms.", "Electrons between the atoms, as in an electride, count as an atom's unless the density has a maximum there.", "The values leave out spin–orbit coupling.", "The remaining notes are on the crystal's structure and ground state.", "r²SCAN puts the magnetic metals Cr, Fe and Co too low in energy beside many of their compounds, so one that has been made can seem unstable, most of all where that element is among its competing phases.", "r²SCAN can give a metal moments that are too large, or that the real one lacks, and can choose the wrong order."], "caution": "The crystal's structure or ground state is in some doubt; see the notes after the results.", "structure": {"cell": {"a": 4.326, "c": 6.095}, "sites": [["Nb", "2g", 0, 0.5, 0.2495], ["Fe", "1a", 0, 0, 0], ["Co", "1c", 0.5, 0.5, 0.5], ["Ir", "1b", 0.5, 0.5, 0], ["Ir", "1d", 0, 0, 0.5], ["Zn", "2g", 0, 0.5, 0.7484]], "relaxed_in": "r²SCAN", "starting_structure": "a calculated one from the Open Quantum Materials Database"}, "values": {"mean_charges_e": {"Nb": 1.3, "Fe": 0.06, "Co": -0.12, "Ir": -1.52, "Zn": 0.25}, "mean_basin_volumes_Å3": {"Nb": 12.7, "Fe": 12.3, "Co": 12.6, "Ir": 20.5, "Zn": 11.4}}, "ground_state": {"method": "r²SCAN", "program": "our DFT code", "energy_above_hull_meV_per_atom": 69, "magnetic_order": "antiferromagnetic"}, "notes_on_the_results": {"notes": ["The remaining notes are on the crystal's structure and ground state.", "In its magnetic order, a distortion strains the crystal by up to 0.3%, which is averaged out in the structure that is given."]}, "run_times": {"this_property": ["Our DFT code, r²SCAN single point with Bader charges (16 atoms, 384 k-points, spin-polarised): 1.8 min on 16 vCPUs (AMD EPYC)."]}}